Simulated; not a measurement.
{"formula": "Ca2MoO4F", "space_group": "C2/m", "property": "band gap", "method": {"name": "HSE06, without phonons or spin–orbit coupling", "program": "dft", "known_error": "In our one test on a magnet of a 4d or 5d metal HSE06's gap was about 2 eV wider than the measured one, and in 44 magnetic insulators of 3d metals it missed by 0.7 eV on average."}, "notes": ["Whether the gap is direct is judged in the zone of the magnetic cell, which is 4 times as large as the crystal's primitive cell and folds its bands.", "Excitations within a partly filled d shell can absorb light far below this gap.", "An atomic sphere holds only a third to three quarters of a 4d or 5d ion's spin.", "The remaining notes are on the crystal's structure and ground state.", "The gap in r²SCAN+U may be too narrow, but a U on Mo or W can also open a gap in a crystal that is really a metal.", "r²SCAN+U can choose the wrong magnetic order, or give one to a crystal that really has none.", "A U can give moments to a compound with one d electron that really has none, as it does the metal SrVO₃, and VO₂, whose ions really pair."], "caution": "The crystal's structure or ground state is in some doubt; see the notes after the results.", "structure": {"cell": {"a": 9.96, "b": 3.184, "c": 6.665, "beta": 115.56}, "sites": [["Ca", "4i", 0.1787, 0, 0.693], ["Mo", "2a", 0, 0, 0], ["O", "4i", 0.1466, 0, 0.2921], ["O", "4i", 0.3882, 0, 0.0599], ["F", "2d", 0, 0.5, 0.5]], "relaxed_in": "r²SCAN+U (U = 2.7 eV on Mo)", "starting_structure": "a calculated one from the Alexandria database"}, "values": {"band_gap_eV": 2.75, "gap_type": "indirect, but nearly direct", "least_direct_gap_eV": 2.76, "sizes_of_the_largest_moments_within_atomic_spheres_μB": {"Mo": 0.48}}, "ground_state": {"method": "r²SCAN+U", "program": "dft", "energy_above_hull_meV_per_atom": 78, "band_gap_eV": 2.34, "magnetic_order": "antiferromagnetic"}, "notes_on_the_results": {"notes": ["The remaining notes are on the crystal's structure and ground state.", "In its magnetic order, a distortion shifts atoms by up to 0.06 Å, which is averaged out in the structure that is given.", "A U works against bonds between atoms of Mo or W, and favours moments in their place. In this crystal, atoms of Mo or W have moments, and their polyhedra share edges or faces. Not all such neighbours really bond. But if these do, their moments, their couplings and the gap may be false, and a form with shorter bonds may be more stable. An oxide may also seem much more stable than it is: of 36 with such moments, the U lowered the energy above the hull in 28, and by over 100 meV per atom in 11."]}, "run_times": {"this_property": ["HSE06 single point with band energies, 2 runs (32 atoms, 18 k-points, bands at 6 k-points, spin-polarised): 73 to 84 s each on 16 vCPUs (AMD EPYC).", "PBEsol+U single point, 2 runs (32 atoms, 8 k-points, spin-polarised): 12 to 14 s each on 4 vCPUs (AMD EPYC).", "PBEsol+U search for the lowest filling of the orbitals (32 atoms, 8 k-points, spin-polarised, light settings): 44 s on 4 vCPUs (AMD EPYC).", "Together these used 47 vCPU-minutes."]}}